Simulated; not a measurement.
{"formula": "Y2MgPt4Ge3", "space_group": "P-4m2", "property": "relaxed structure and formation energy", "method": {"name": "r²SCAN", "program": "our DFT code", "known_error": "On alloys and other crystals with few anions or none in our tests, it missed measured formation enthalpies by 0.05 eV per atom and volumes by 1.5% on average. Its competing phases and elements may have used any of our builds. Put on one zero, their energies agreed within 0.13 meV per atom in nine of ten, but about one magnetic run in fifty ended in another state."}, "notes": ["A learned potential took the relaxation's first steps, and DFT finished it. No distortion of lower symmetry was looked for, except any that an order of spins or orbitals brings, so the crystal may be unstable against one.", "The values with spin–orbit coupling rest on a further run, with no atom moved. All the others leave it out. In our tests on six compounds, our DFT code and VASP differed by 0.01 eV per atom on average in the coupling's effect on the formation energy.", "The hull is built from a list of measured and predicted phases of these elements, in the same method. Most of those were relaxed by a learned potential and then loosely by DFT, which in a few left the potential's cell as it was.", "In our tests the cohesive energies of 22 transition metals missed by 0.4 eV per atom on average, and a compound carries its elements' errors in proportion.", "The states at the Fermi level are averaged over about 0.1 eV.", "A label such as Pt1 counts that element's sites, in the structure's order.", "The formation energy is relative to hcp Y (ferromagnetic in r²SCAN, unlike the real metal; the moments lower that metal by about 40 meV per Y atom), hcp Mg, fcc Pt and diamond Ge.", "Our list of phases has no other structure of this formula, so none was compared."], "structure": {"cell": {"a": 4.114, "c": 10.944}, "sites": [["Y", "2g", 0, 0.5, 0.2578], ["Mg", "1a", 0, 0, 0], ["Pt", "1c", 0.5, 0.5, 0.5], ["Pt", "1d", 0, 0, 0.5], ["Pt", "2g", 0, 0.5, 0.8537], ["Ge", "1b", 0.5, 0.5, 0], ["Ge", "2g", 0, 0.5, 0.6344]], "relaxed_in": "r²SCAN", "before_relaxation": {"source": "a calculated one from the Alexandria database", "space_group": "P-4m2", "cell": {"a": 4.169, "c": 10.93}, "sites": [["Y", "2g", 0, 0.5, 0.259], ["Mg", "1a", 0, 0, 0], ["Pt", "1c", 0.5, 0.5, 0.5], ["Pt", "1d", 0, 0, 0.5], ["Pt", "2g", 0, 0.5, 0.8543], ["Ge", "1b", 0.5, 0.5, 0], ["Ge", "2g", 0, 0.5, 0.6335]]}}, "values": {"formation_energy_eV_per_atom": -0.972, "energy_above_hull_meV_per_atom": 57, "cohesive_energy_eV_per_atom": 5.4, "band_gap_eV": 0.0, "states_at_fermi_level_per_eV_per_atom": 0.63, "unenhanced_sommerfeld_coefficient_mJ_per_K2_per_mol_of_atoms": 1.48, "density_g_per_cm3": 10.76, "volume_Å3_per_atom": 18.52, "magnetic_order": "none", "formation_energy_with_spin_orbit_eV_per_atom": -0.957, "band_gap_with_spin_orbit_eV": 0.0, "states_at_fermi_level_with_spin_orbit_per_eV_per_atom": 0.6, "dimensions_of_bonding": 3, "is_polar": false, "nearest_neighbours_Å": {"Pt–Ge": 2.4, "Mg–Pt": 2.61, "Y–Ge": 3.14}, "neighbours": {"Y": "6 Ge (4 at 3.14 and 2 at 3.49 Å), 8 Pt (4 at 3.15 and 4 at 3.36 Å) and 2 Mg at 3.49 Å [1 more Ge at 4.12 Å]", "Mg": "4 Pt at 2.61 Å, 4 Ge at 2.91 Å and 4 Y at 3.49 Å [distorted cuboctahedron]", "Pt1 and Pt2": "4 Ge at 2.53 Å, 4 Pt at 2.91 Å and 4 Y at 3.36 Å", "Pt3": "3 Ge (1 at 2.40 and 2 at 2.61 Å), 2 Mg at 2.61 Å and 4 Y at 3.15 Å", "Ge1": "4 Pt at 2.61 Å, 4 Mg at 2.91 Å and 4 Y at 3.49 Å [distorted cuboctahedron]", "Ge2": "5 Pt (1 at 2.40 and 4 at 2.53 Å) and 4 Y at 3.14 Å"}, "lowest_mixture_of_other_formulas": [{"formula": "YPt2Ge2", "space_group": "P2_1/c", "share_of_atoms": 0.5, "formation_energy_eV_per_atom": -0.951, "structure_is_by_analogy": true}, {"formula": "YPtGe", "space_group": "Pmmn", "share_of_atoms": 0.3, "formation_energy_eV_per_atom": -1.237, "structure_is_by_analogy": true}, {"formula": "MgPt", "space_group": "P4/mmm", "share_of_atoms": 0.2, "formation_energy_eV_per_atom": -0.912, "structure_is_by_analogy": true}], "energy_above_that_mixture_meV_per_atom": 57}, "notes_on_the_results": {"notes": ["No lower state came from starting with parallel or opposed spins. The first, coarse run had moments, which died in the relaxation."]}, "run_times": {"relaxation_and_ground_state": ["The learned potential PET-MAD, first guess at the structure, which DFT may not use (10 atoms): 9 s on 4 vCPUs (Intel Xeon).", "Our DFT code, r²SCAN single point, 9 runs (10 atoms): from 10 s (196 k-points, light settings) to 25 s (196 k-points, spin-polarised, light settings) on 4 vCPUs (AMD EPYC), summing to 2.8 min.", "Our DFT code, r²SCAN single point, 3 runs (20 atoms, spin-polarised, light settings): from 18 s (98 k-points) to 31 s (128 k-points) on 16 vCPUs (AMD EPYC), summing to 71 s.", "Our DFT code, r²SCAN relaxation, 3 runs (10 atoms): from 15 s (196 k-points, spin-polarised, 4 steps) to 29 s (486 k-points, 6 steps) on 16 vCPUs (AMD EPYC), summing to 60 s.", "Our DFT code, r²SCAN single point with band energies (10 atoms, 256 k-points, bands at 126 k-points): 14 s on 16 vCPUs (AMD EPYC).", "Our DFT code, r²SCAN single point with density of states (10 atoms, 147 k-points, 1,176-point k-mesh for the density of states): 35 s on 4 vCPUs (AMD EPYC).", "Our DFT code, r²SCAN+SOC single point with density of states (10 atoms, 147 k-points, 1,176-point k-mesh for the density of states): 29 s on 16 vCPUs (AMD EPYC).", "Together these used 60 vCPU-minutes."]}}